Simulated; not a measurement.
{"formula": "PdF4", "space_group": "Fdd2", "property": "quasiparticle band gap", "method": {"name": "G₀W₀ from r²SCAN with the DFT code's correction for the incomplete basis, without phonons or spin–orbit coupling, but for the values that name the coupling", "program": "The DFT code, with the basis correction from", "known_error": "In our tests on 13 compounds of Ru, Pd, Os, Ir or Pt, G₀W₀ from r²SCAN with the basis correction and the self-energy's diagonal alone missed 8 measured band gaps by 0.1 eV on average (by 13% in the median) and by 0.3 at worst, and was too wide in 5 and too narrow in 3. It lay from 0.12 eV below to 0.54 eV above the 5 measured optical gaps, which excitons can lower, and differed from them by 10% in the median. Spin–orbit coupling was included in those tests. No compound in those tests contains F, or has a measured gap over 2 eV, so the error may be larger here."}, "notes": ["For the gap with spin–orbit coupling, each band edge is moved as the coupling moves it in r²SCAN.", "Excitons absorb light below this gap: in our calculations on halides by 0.1 eV in a network with a narrow gap, as in PbI₂, and by 0.5 to 2.3 eV where the gap is wide or the complexes are separate, as in NaCl, LiF and Cs₂TiBr₆.", "Coordinates of k are in the reciprocal axes of the conventional cell."], "caution": "Some of these results are doubtful; see the notes after them.", "structure": {"cell": {"a": 9.16, "b": 9.426, "c": 5.794}, "sites": [["Pd", "8a", 0, 0, 0], ["F", "16b", 0.1132, 0.0895, 0.7807], ["F", "16b", 0.1144, 0.0915, 0.2589]], "relaxed_in": "r²SCAN", "starting_structure": "a measured one from the Crystallography Open Database"}, "values": {"band_gap_eV": 3.2, "gap_type": "direct, or nearly so", "valence_top_at": "Γ", "conduction_bottom_at": "Γ", "least_direct_gap_eV": 3.2, "numerical_error_eV": 0.25, "quasiparticle_weight_at_valence_top": 0.65, "quasiparticle_weight_at_conduction_bottom": 0.69, "gap_between_the_same_states_in_r²SCAN_eV": 1.32, "gap_between_the_same_states_with_bare_exchange_eV": 12.7, "band_gap_with_spin_orbit_eV": 3.2, "least_direct_gap_with_spin_orbit_eV": 3.2}, "ground_state": {"method": "r²SCAN", "program": "dft", "energy_above_hull_meV_per_atom": 0, "band_gap_eV": 1.29, "magnetic_order": "none"}, "notes_on_the_results": {"notes": ["Other k-points, in another valley or along a flat band, lie so near an edge in energy that whether the gap is direct is too close to tell. Taken at face value, the valence band is 0.03 eV lower at a point near k = (0.38, 0.12, 0.12) than at Γ, and the conduction band is about as high at a point near k = (0, 0, 0.75) as at Γ.", "In r²SCAN the conduction-band bottom is at a point near k = (0.25, 0.42, 0), where G₀W₀'s band is too near its own bottom to tell which is lower.", "On 128 k-points, with the screening and the empty bands cut off at 100 eV, G₀W₀'s gap is an unconverged 3.16 eV between the final edge states. Extrapolating the mesh, from 64 and 128 points, changes that by 0.00 eV. The DFT code's own correction for the incomplete basis, taken from two further runs on that finer mesh, one without it and one with it and with the program's own choice of bands and screening cutoff, changes it by +0.04 eV. The numerical error is about ±0.25 eV, mostly from the basis. The basis's share of that error isn't measured for this crystal, but is taken as 40% of the correction, and at least 0.25 eV.", "G₀W₀ more than doubles r²SCAN's gap, so it depends more than usual on that start. In our tests on 14 such crystals (with an extrapolated basis), a start from HSE06 gave 0.1 to 1.3 eV more, with a median of 0.45.", "The compact d levels of Pd converge very slowly with the basis in GW, so where they form a band edge, the gap rests on the DFT code's correction for that basis, and may be off by a few tenths of an eV. Its accuracy isn't established for Pd, where the error may be larger.", "Spin–orbit coupling changes r²SCAN's gap by under 0.02 eV.", "As is usual, this G₀W₀ takes only the self-energy's diagonal, and linearises the quasiparticle equation. The weights Z are from the runs without the basis correction.", "The DFT code gives the quasiparticle levels and their correction for the basis, and our own scripts extrapolate them in k-points and interpolate them onto a denser mesh of k-points."]}, "run_times": {"this_property": ["G₀W₀@r²SCAN quasiparticle energies with their ground state (10 atoms, 4×4×4 k-mesh, 330 bands, 100 eV screening cutoff): 39 s on 4 vCPUs (AMD EPYC).", "G₀W₀@r²SCAN quasiparticle energies with their ground state (10 atoms, 128 k-points, 330 bands, 100 eV screening cutoff): 54 s on 16 vCPUs (AMD EPYC).", "G₀W₀@r²SCAN quasiparticle energies without the basis correction, with their ground state (10 atoms, 128 k-points, 330 bands, 100 eV screening cutoff): 3.4 min on 4 vCPUs (Intel Xeon).", "G₀W₀@r²SCAN quasiparticle energies with the basis correction, with their ground state (10 atoms, 128 k-points, 228 bands, 100 eV screening cutoff): 4.3 min on 4 vCPUs (Intel Xeon).", "r²SCAN+SOC single point with band energies (10 atoms, 72 k-points, with a search for the band edges over many further k-points): 13 s on 16 vCPUs (AMD EPYC).", "r²SCAN single point with band energies (10 atoms, 72 k-points, bands at 3 k-points): 6 s on 4 vCPUs (AMD EPYC).", "Together these used 51 vCPU-minutes."]}}